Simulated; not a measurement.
{"material": "GaN with Gd on 16.7% of the cation sites, stress-free", "series": ["GaN with 8 X on cation sites, in a cell of 48 formula units, stress-free: the element X changes", "Wurtzites with 8 Gd on cation sites, in a cell of 48 formula units, stress-free: the host changes", "GaN with n Gd on cation sites, in a cell of 48 formula units, stress-free: the number n changes"], "method": "Plane-wave PAW DFT in our DFT code, with static nuclei, in a neutral periodic cell of 48 formula units, Ga40Gd8N48. Structures were searched with the learned potential PET-MAD, which also proposed the steps, and relaxed on r²SCAN+rVV10's forces at the k-point (¼, ¼, ¼). Values in r²SCAN, PBEsol and LDA are each relaxed again in that functional, on its own lattice, and HSE06's are single points on the r²SCAN+rVV10 structures. Energies, gaps and charges are taken on four k-points that include Γ, after a search for lower electronic states, which also tries spin in the main method, and in the others if the gap is narrow. A gap is between the last filled and the first empty level there, a defect's included. The smooth cutoff is centred at 570 eV, or 510 eV in HSE06. The cell's size and c/a are free, and it keeps its hexagonal or cubic shape. The cations are in one fixed quasi-random arrangement. The 4f shell of Gd is held in the core. Coordinations are Hoppe's effective ones, with their weighted bond lengths. The layered structure is the wurtzite's own cell, relaxed with each column's mean buckling held at zero, so it needn't be a minimum. Rock salt and zinc blende have a quasi-random arrangement of their own. Two cells' levels are lined up by the mean electrostatic potential at their N atoms. There is no vibrational, surface or interface energy.", "known_errors": ["The checks against measurements give mean differences, for r²SCAN+rVV10 unless another method is named. Our marks were set beforehand. A value's is in brackets, and changes between compositions or stresses have to be within 50% of their size, with 80% going the right way.", "The lattice constant a, against AlScN and GaScN films: 0.8% off on 13 values (mark 1%); the changes are 31% off; 9 of 9 go the right way. This met our marks.", "The ratio c/a, against AlScN, AlBN, GaScN and ZnMgO films: 0.9% off on 20 values (mark 1.5%); the changes are 33% off; 12 of 12 go the right way. This met our marks.", "The HSE06 gap, against AlScN, AlBN, AlYN and ZnMgO films: 12% off on 13 values (mark 10%); the changes are 39% off; 7 of 8 go the right way. This missed our marks.", "The dopant's share past which rock salt is lower than wurtzite, against where it first appears in films: 33% off on 4 values (mark 25%). This missed our marks. It's 49% against 35 to 40% in AlScN, 37% against 58% in ZnMgO, and 19% against 30% in AlCrN.", "Other dopants weren't checked, nor the effects of vacancies or strain.", "VASP's r²SCAN+rVV10 differs by 1% on 7 energies (of 339 meV per formula unit on average).", "In undoped crystals, on 33 energies (of 350 meV per formula unit on average), the differences from the RPA are 3% for r²SCAN+rVV10, 5% for r²SCAN, 9% for PBEsol, 6% for LDA and 4% for HSE06.", "A doped cell's stress-free phases are searched twice, the second time harder. So a lower form may remain.", "Another quasi-random arrangement of the dopants changed 36 energies between phases by 5% on average, and 27 meV per formula unit at most."], "energy_over_the_wurtzite_phase_meV_per_formula_unit": {"layered hexagonal (held flat)": {"r²SCAN+rVV10": 375.8, "r²SCAN": 380.6, "PBEsol": 347.1, "LDA": 360.8, "HSE06": 377.5, "methods_agree_on_the_sign": "yes"}, "zinc blende": {"r²SCAN+rVV10": 45.0, "r²SCAN": 45.0, "PBEsol": 40.7, "LDA": 40.6, "HSE06": 50.6, "methods_agree_on_the_sign": "yes"}}, "lowest_of_these": {"r²SCAN+rVV10": "wurtzite", "r²SCAN": "wurtzite", "PBEsol": "wurtzite", "LDA": "wurtzite", "HSE06": "wurtzite"}, "changes": {"from": "GaN, stress-free", "the layered hexagonal (held flat) phase's energy over the wurtzite phase's, in meV per formula unit": {"r²SCAN+rVV10": -114.4, "r²SCAN": -114.8, "PBEsol": -121.0, "LDA": -126.2, "HSE06": -112.2, "methods_agree_on_the_sign": "yes"}, "the zinc blende phase's energy over the wurtzite phase's, in meV per formula unit": {"r²SCAN+rVV10": 31.3, "r²SCAN": 31.0, "PBEsol": 29.1, "LDA": 29.8, "HSE06": 31.7, "methods_agree_on_the_sign": "yes"}, "the wurtzite phase's gap, in eV": {"r²SCAN+rVV10": -0.15, "r²SCAN": -0.14, "PBEsol": -0.12, "LDA": -0.18, "HSE06": -0.17, "methods_agree_on_the_sign": "yes"}, "the wurtzite phase's last filled and first empty levels, in eV": {"HSE06": [-0.35, -0.52]}}, "phases": {"wurtzite": {"search": "PET-MAD relaxed 51 starts, of which 51 kept this phase, and r²SCAN+rVV10 refined 2.", "r²SCAN+rVV10": {"a_A": 3.29, "c_A": 5.267, "c_over_a": 1.601, "mean_u": 0.3814, "least_and_most_buckling_of_a_column_A": [0.28, 0.73], "volume_per_cation_site_A3": 24.69, "by_element": {"Ga": {"coordination": 4.0, "bond_A": 1.96, "bader_charge_e": 1.64}, "Gd": {"coordination": 4.0, "bond_A": 2.244, "bader_charge_e": 1.9}, "N": {"coordination": 3.7, "bond_A": 1.978, "bader_charge_e": -1.68}}}, "r²SCAN": {"a_A": 3.298, "c_A": 5.28}, "PBEsol": {"a_A": 3.293, "c_A": 5.27}, "LDA": {"a_A": 3.262, "c_A": 5.223}, "gap_eV": {"r²SCAN+rVV10": 2.22, "r²SCAN": 2.22, "PBEsol": 1.77, "LDA": 1.95, "HSE06": 3.09}}, "layered hexagonal (held flat)": {"r²SCAN+rVV10": {"a_A": 3.423, "c_A": 4.801, "c_over_a": 1.403, "mean_u": 0.5, "least_and_most_buckling_of_a_column_A": [0.0, 0.0], "volume_per_cation_site_A3": 24.36, "by_element": {"Ga": {"coordination": 3.5, "bond_A": 1.959, "bader_charge_e": 1.66}, "Gd": {"coordination": 4.6, "bond_A": 2.268, "bader_charge_e": 1.91}, "N": {"coordination": 3.3, "bond_A": 1.98, "bader_charge_e": -1.7}}}, "r²SCAN": {"a_A": 3.424, "c_A": 4.854}, "PBEsol": {"a_A": 3.431, "c_A": 4.78}, "LDA": {"a_A": 3.402, "c_A": 4.726}, "gap_eV": {"r²SCAN+rVV10": 1.51, "r²SCAN": 1.51, "PBEsol": 1.08, "LDA": 1.29, "HSE06": 2.27}, "last_filled_and_first_empty_levels'_shifts_from_the_wurtzite_phase_eV": {"HSE06": [0.67, -0.15]}}, "rock salt": {"search": "PET-MAD relaxed 67 starts, of which 53 kept this phase, and r²SCAN+rVV10 refined 8.", "not_found": "In r²SCAN+rVV10 it distorted past our own limit of 0.40 Å rms. It ended 0.62 Å rms from that lattice's sites. That end lies at +598.5 meV per formula unit from the wurtzite phase."}, "zinc blende": {"search": "PET-MAD relaxed 51 starts, of which 51 kept this phase, and r²SCAN+rVV10 refined 2.", "r²SCAN+rVV10": {"a_A": 4.623, "volume_per_cation_site_A3": 24.7, "by_element": {"Ga": {"coordination": 4.0, "bond_A": 1.961, "bader_charge_e": 1.62}, "Gd": {"coordination": 4.0, "bond_A": 2.237, "bader_charge_e": 1.87}, "N": {"coordination": 3.7, "bond_A": 1.98, "bader_charge_e": -1.67}}}, "r²SCAN": {"a_A": 4.634}, "PBEsol": {"a_A": 4.627}, "LDA": {"a_A": 4.584}, "gap_eV": {"r²SCAN+rVV10": 2.15, "r²SCAN": 2.15, "PBEsol": 1.71, "LDA": 1.9, "HSE06": 3.0}, "last_filled_and_first_empty_levels'_shifts_from_the_wurtzite_phase_eV": {"HSE06": [-0.02, -0.11]}}}, "r²SCAN+rVV10_structure_of_the_wurtzite_phase": {"cell_A": [[9.87, 0.0, 0.0], [0.0, 11.397, 0.0], [0.0, 0.0, 10.533]], "fractional_positions": {"Ga": "0.0020 0.0008 0.9995; 0.1620 0.2469 0.9976; 0.9971 0.1621 0.2480; 0.1613 0.4077 0.2461; 0.9927 0.9999 0.5000; 0.1545 0.2504 0.4983; 0.9966 0.1664 0.7491; 0.1625 0.4092 0.7532; 0.0087 0.5044 0.9959; 0.1572 0.7558 0.0025; 0.0034 0.6752 0.2499; 0.1569 0.9255 0.2473; 0.9939 0.4999 0.5075; 0.1542 0.7571 0.5010; 0.9961 0.6680 0.7492; 0.1561 0.9214 0.7540; 0.3274 0.9994 0.0018; 0.4982 0.2518 0.0057; 0.3283 0.1746 0.2447; 0.5086 0.4008 0.2504; 0.5067 0.2437 0.4937; 0.3280 0.1583 0.7527; 0.3292 0.4898 0.0153; 0.4975 0.7523 0.9981; 0.5037 0.9271 0.2530; 0.5095 0.7540 0.5096; 0.4993 0.9197 0.7500; 0.8335 0.2523 0.9935; 0.6708 0.1602 0.2549; 0.6756 0.9967 0.5020; 0.8336 0.2496 0.5059; 0.6688 0.1632 0.7427; 0.8412 0.4195 0.7541; 0.6647 0.5000 0.9997; 0.8442 0.7502 0.9966; 0.8403 0.9199 0.2542; 0.6767 0.5003 0.5121; 0.8354 0.7490 0.5069; 0.6767 0.6730 0.7536; 0.8415 0.9146 0.7470", "Gd": "0.3320 0.0056 0.4915; 0.5080 0.3996 0.7508; 0.3260 0.6727 0.2361; 0.3288 0.4899 0.4799; 0.3267 0.6714 0.7535; 0.6684 0.0031 0.9931; 0.8459 0.4124 0.2483; 0.6696 0.6747 0.2497", "N": "0.9972 0.0046 0.1858; 0.1575 0.2461 0.1834; 0.9939 0.1630 0.4376; 0.1302 0.4048 0.4283; 0.9973 0.0054 0.6867; 0.1628 0.2448 0.6885; 0.9974 0.1654 0.9355; 0.1667 0.4115 0.9409; 0.0278 0.5180 0.1781; 0.1458 0.7708 0.1831; 0.9965 0.6633 0.4390; 0.1425 0.9136 0.4305; 0.0045 0.5008 0.6947; 0.1409 0.7647 0.6848; 0.0039 0.6656 0.9341; 0.1643 0.9192 0.9413; 0.3302 0.0063 0.1965; 0.5046 0.2379 0.1903; 0.3284 0.1968 0.4273; 0.5313 0.4048 0.4400; 0.3257 0.9942 0.7039; 0.4957 0.2146 0.6743; 0.3321 0.1670 0.9419; 0.4945 0.4174 0.9607; 0.3360 0.4719 0.2064; 0.5002 0.7778 0.1766; 0.3323 0.6886 0.4598; 0.5224 0.9106 0.4374; 0.3197 0.4862 0.6903; 0.5206 0.7599 0.6930; 0.3269 0.6602 0.9763; 0.4784 0.9095 0.9326; 0.6725 0.9991 0.2056; 0.8316 0.2284 0.1779; 0.6734 0.1616 0.4419; 0.8337 0.4151 0.4613; 0.6730 0.9973 0.6955; 0.8329 0.2522 0.6923; 0.6627 0.1925 0.9251; 0.8387 0.4208 0.9453; 0.6541 0.4912 0.1811; 0.8536 0.7632 0.1805; 0.6699 0.6639 0.4619; 0.8351 0.9121 0.4424; 0.6867 0.5109 0.6974; 0.8376 0.7520 0.6916; 0.6690 0.6694 0.9450; 0.8549 0.9080 0.9302"}}, "run_times": ["one phase's search with PET-MAD, and its r²SCAN+rVV10 relaxations in our DFT code, 3 runs (96 atoms): 172 to 790 s each on 4 vCPUs (AMD EPYC).", "one phase's search with PET-MAD, and its r²SCAN+rVV10 relaxations in our DFT code, 3 runs (96 atoms): 136 to 651 s each on 8 vCPUs (AMD EPYC).", "one route's r²SCAN+rVV10 relaxations and elastic bands in our DFT code, with starts and steps from PET-MAD (96 atoms): 1,485 s on 4 vCPUs (AMD EPYC).", "r²SCAN+rVV10 single points in our DFT code, with a search for lower electronic states and Bader charges (96 atoms): 367 s on 16 vCPUs (AMD EPYC).", "the phases, bands and saddle relaxed again in r²SCAN, in our DFT code, with steps from PET-MAD (96 atoms): 641 s on 8 vCPUs (AMD EPYC).", "r²SCAN single points in our DFT code, with a search for lower electronic states (96 atoms): 122 s on 16 vCPUs (AMD EPYC).", "the phases, bands and saddle relaxed again in PBEsol, in our DFT code, with steps from PET-MAD (96 atoms): 334 s on 8 vCPUs (AMD EPYC).", "PBEsol single points in our DFT code, with a search for lower electronic states (96 atoms): 117 s on 16 vCPUs (AMD EPYC).", "the phases, bands and saddle relaxed again in LDA, in our DFT code, with steps from PET-MAD (96 atoms): 498 s on 8 vCPUs (AMD EPYC).", "LDA single points in our DFT code, with a search for lower electronic states (96 atoms): 147 s on 16 vCPUs (Intel Xeon).", "HSE06 single points in our DFT code, with a search for lower electronic states (96 atoms): 37 s on one H200."]}